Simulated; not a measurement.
{"formula": "K3MnCrO8", "space_group": "R3m", "property": "point defect", "of": {"defect": "P on Cr's site"}, "method": {"name": "HSE06 supercell at one k-point, with the atoms held where r²SCAN left them after a search in PBEsol, and corrected for its size", "program": "VASP 6.6.1, with our DFT code for the band gap and the permittivities, and pydefect 0.10.1 for the correction"}, "notes": ["Charges from +1 to −1 were calculated, in a supercell of 52 atoms whose images lie 9.7 Å apart. There, at one mean-value k-point, away from Γ, VASP relaxed nine defect structures with PBEsol, and then, with r²SCAN, the best at each charge that the defect held. A relaxation stops, often at its first step in the second functional, once it is predicted to gain under 4 meV more in the first or 8 meV in the second, and that gain is counted. One that runs out of steps may have up to 50 meV left. The size correction (after Kumagai and Oba) uses a static permittivity of 5.7 to 8.5 by axis."], "caution": "Some of these results are doubtful; see the notes after them.", "values": {"stable_charges": null, "transition_levels": null}, "structure": {"cell": {"a": 5.755, "c": 21.16}, "sites": [["K", "3a", 0, 0, 0], ["K", "3a", 0, 0, 0.1935], ["K", "3a", 0, 0, 0.4054], ["Mn", "3a", 0, 0, 0.6066], ["Cr", "3a", 0, 0, 0.7921], ["O", "3a", 0, 0, 0.5316], ["O", "3a", 0, 0, 0.8696], ["O", "9b", 0.1547, 0.8453, 0.7653], ["O", "9b", 0.1821, 0.8179, 0.2984]], "relaxed_in": "r²SCAN", "starting_structure": "a calculated one from the Materials Project"}, "ground_state": {"method": "r²SCAN", "program": "our DFT code", "energy_above_hull_meV_per_atom": 8, "magnetic_order": "none"}, "notes_on_the_results": {"notes": ["VASP then ran HSE06 on three of the defect's structures and on the perfect cell, with the atoms held. Those are the states that were stable in r²SCAN or might become so, and the hybrid hasn't tested any other charge. The valence-band top is the perfect cell's highest level, moved by r²SCAN's step from its k-point to the true top, and the gap of 2.1 eV is HSE06's by our DFT code.", "Its levels in HSE06 aren't settled, since not every run finished soundly.", "Counting from the valence-band top, the study from r²SCAN's energies, in the same gap, has (+1/0) at 0.55 eV; (0/−1) at 1.72 eV. Not all of that study's levels are settled.", "These further numbers aren't settled. By HSE06's own states, at 0 and −1, (0/−1) lies 0.17 eV below the conduction-band bottom.", "The remaining notes are on the crystal's structure and ground state.", "At its size, the gap in r²SCAN is typically 20 to 40% too narrow, by our tests, and can be under half the real one."], "on_the_method": {"known_error": "Only two deep acceptors' levels were checked, which were 0.06 and 0.13 eV deeper than measured."}}, "run_times": {"this_property": ["Our DFT code, r²SCAN single point (13 atoms, 4×4×4 k-mesh): 12 s on 4 vCPUs (Intel Xeon).", "Our DFT code, HSE06 single point with band energies (13 atoms, 108 k-points, bands at 2 k-points): 93 s on 16 vCPUs (Intel Xeon).", "Our DFT code, r²SCAN single point with band energies (13 atoms, 108 k-points, bands at 4 k-points): 18 s on 4 vCPUs (Intel Xeon).", "Our DFT code, r²SCAN DFPT Γ-point phonons, permittivity and Born charges with their ground state (13 atoms, 128 k-points, further k-points of its own for the field's response): 52 s on 16 vCPUs (AMD EPYC).", "pydefect, finite-size charge corrections, 10 runs: 2 to 4 s each on 4 vCPUs, summing to 24 s.", "Its runs, timed or not, include those on the perfect crystal, and the semilocal search for the defect's structures."]}}